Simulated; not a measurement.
{"formula": "MgTi2Co2", "space_group": "P4/mbm", "property": "plasma frequency and Fermi velocity", "method": {"name": "r²SCAN", "program": "The DFT code and BoltzTraP2 26.3.1", "known_error": "In our tests on 28 metals, its plasma frequencies missed the measured ones by 13% in the median and were mostly too high, most of all in the magnets Fe and FeSn, at 1.7 and 2.6 times the measured."}, "notes": ["BoltzTraP2 interpolated the bands from 6141 irreducible k-points. The sums over the Fermi surface are at 300 K, without spin–orbit coupling, averaged over magnetic domains. The plasma frequency is Drude's, unscreened. All electrons are taken to have one mean free path λ, which isn't calculated. Correlations that make electrons heavier are left out.", "These are the figures of the magnetic order that is given, and can change much with that order.", "The remaining notes are on the crystal's structure and ground state.", "r²SCAN puts the magnetic metals Cr, Fe and Co too low in energy beside many of their compounds, so one that has been made can seem unstable, most of all where that element is among its competing phases."], "caution": "The crystal's structure or ground state is in some doubt; see the notes after the results.", "values": {"plasma_frequency_eV": 2.49, "rms_fermi_velocity_1e5_m_per_s": 2.36, "resistivity_times_mean_free_path_1e-16_ohm_m2": 20.0, "lowest_plasma_frequency_eV": 2.34, "highest_plasma_frequency_eV": 2.55, "resistivity_times_mean_free_path_along_best_axis_1e-16_ohm_m2": 18.9, "resistivity_times_mean_free_path_along_worst_axis_1e-16_ohm_m2": 22.7}, "structure": {"cell": {"a": 7.088, "c": 2.86}, "sites": [["Mg", "2a", 0, 0, 0], ["Ti", "4h", 0.1531, 0.6531, 0.5], ["Co", "4g", 0.3622, 0.8622, 0]], "relaxed_in": "r²SCAN", "starting_structure": "a calculated one from the Alexandria database"}, "ground_state": {"method": "r²SCAN", "program": "dft", "energy_above_hull_meV_per_atom": 184, "magnetic_order": "antiferromagnetic"}, "notes_on_the_results": {"notes": ["The plasma frequency is 2.55 eV in the ab plane and 2.34 along c, with a root mean square of 2.49. On their own k-mesh, these sums have 0.61 states per eV and atom at the Fermi level.", "The resistivity times λ is 18.9 × 10⁻¹⁶ Ω m² in the ab plane and 22.7 along c, with a harmonic mean of 20.0.", "The remaining notes are on the crystal's structure and ground state.", "DFT often gives a metal weak moments that the real one lacks, so this one's may not be real."]}, "run_times": {"this_property": ["r²SCAN single point with band energies, 36 runs (20 atoms, 320 k-points, spin-polarised): from 75 s (bands at 51 k-points) to 3.5 min (bands at 315 k-points) on 16 vCPUs, summing to 70 min.", "BoltzTraP2, band interpolation and Boltzmann transport, 5 runs (20 atoms): from 6 s (24 bands, 51 irreducible k-points) to 55 s (26 bands, 2,207 irreducible k-points) on 4 vCPUs (AMD EPYC), summing to 90 s.", "BoltzTraP2, band interpolation and Boltzmann transport (20 atoms, 26 bands, 6,141 irreducible k-points): 2.4 min on 32 vCPUs (AMD EPYC).", "Together these used 20 vCPU-hours."]}}